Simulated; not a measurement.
{"material": "amorphous SiO₂/largely crystalline HfO₂ with an oxide layer of 75% W and 25% Rb", "family": "dipole layers between amorphous silica and largely crystalline hafnia", "design": {"dopant": "W", "codopant": "Rb", "share": 25}, "added_cations_1e14_per_cm2": {"Rb": 1.81, "W": 5.44}, "method": "Learned potentials made this structure. NEP89 quenched the two films, and PET-MAD relaxed them, and then, with every mass set to 25 u, melted the middle of the stack at 5000 K, held it at 3200 K for 4.5 ps, cooled it to 1400 K in 9 ps and then to 100 K, and relaxed it. r²SCAN at 500 eV (PAW, Γ point, dipole correction) then relaxed it for up to 12 steps, towards 0.12 eV/Å. Atoms tagged 0 stayed where the potentials put them, and those tagged 2 moved as one body. The undoped stacks' and crystalline oxides' values were calculated beforehand in the DFT code, with the same PAW files. A threshold shift is the vacuum step of a blank, which is the same stack with a layer of HfO₂, less this stack's.", "check_against_measurements": "This method missed its check: for six elements, differences between mean shifts were 0.32 V off, where 0.25 was allowed and predicting no change gives 0.44. That supports a large change's direction, and not its size. The other quantities are unchecked. No measured shift was compared for Rb. No measured shift was compared for W.", "limits": "There is no silicon channel, gate metal or fixed charge, and the layer was put at the interface by hand. The potentials have no explicit long-range electrostatics. PET-MAD's energies favour large dipoles more than r²SCAN's do, so it probably exaggerates differences between layers. The slab's free faces can set its gap. The melt's height is fixed by an assumed volume for each oxide, which the added thickness mostly repeats.", "note": "This is one small glass. Its step scatters from glass to glass by 0.6 to 1.2 V, depending on the layer, so only the mean of many is a prediction. A state's shares are as the DFT code divides it among the atoms, and another division would give other shares.", "zero_of_the_shifts": "The blank only adds HfO₂ to HfO₂, which should shift nothing, yet its vacuum step lies 0.26 ± 0.05 V from that of the stack with no layer, for an unknown cause. So the zero of these shifts is unsure by about that much, and those from the blank were mostly more negative than the measured ones.", "threshold_shift_of_all_cells_V": {"mean": -0.943, "standard_error": 0.091, "cells": 125, "mean_from_the_stack_with_no_layer": -0.665}, "r2SCAN": {"vacuum_step_hafnia_less_silica_eV": -1.053, "slab_gap_eV": 1.908, "highest_filled_state_shares": {"O": 0.94, "Si": 0.05, "Hf": 0.0, "Rb": 0.01, "W": 0.0}, "lowest_empty_state_shares": {"O": 0.39, "Si": 0.02, "Hf": 0.01, "Rb": 0.0, "W": 0.58}, "threshold_shift_V": -0.448, "largest_force_left_eV_per_angstrom": 0.118, "dopants": {"Rb": {"effective_coordination_number": 6.38, "oxygen_bond_angstrom": 2.99, "share_of_its_oxygens_on_Si": 0.57, "share_of_its_oxygens_on_Hf": 0.0}, "W": {"effective_coordination_number": 4.33, "oxygen_bond_angstrom": 1.823, "share_of_its_oxygens_on_Si": 0.21, "share_of_its_oxygens_on_Hf": 0.38}}, "Si_O_Si_bridges": 45, "oxygens_on_one_Si": 6, "O_O_bonds": 0}, "structure_from_the_learned_potentials": {"cell_angstrom": [10.5, 10.5, 31.0], "elements": "O Si O O O O Si O O O Si O O O Si O O Si O Si O Si O O O Si O Si Si O Si Si O O O O Si O O O O O Si O O O O O Si Si Si Si O O O O O O O O Si O O Si Si Si O O Si O Si O O Hf O Hf Hf Hf Hf O Hf O Hf Hf O O Hf O Hf O Hf O Hf O O Hf O O O Hf O Hf O O O O O O O O O O Hf O O O O O O O O O O O Hf Hf Hf O Hf O O Hf O O O O Hf O Hf O Hf O O O O O O Rb O O W O O O O O O O O O W W W W O O O W O Rb O", "tags": "010100001001101001000101011101000010001111011110110101011011111010010011112211221221121212112222111112212221122121222111122212211112121112222121111111111111111111111111111", "positions_angstrom": [[2.121, 7.28, 5.496], [6.882, 9.344, 9.906], [10.264, 1.556, 8.231], [4.74, 2.238, 14.084], [2.691, 8.242, 7.985], [8.355, 8.876, 7.05], [4.831, 10.38, 6.379], [0.05, 10.174, 6.27], [5.433, 1.553, 11.691], [6.27, 8.581, 8.618], [0.687, 0.964, 7.007], [3.605, 8.534, 11.158], [1.318, 2.362, 10.241], [10.127, 7.461, 5.867], [2.432, 7.477, 11.479], [0.096, 8.623, 8.282], [5.405, 4.219, 6.645], [6.128, 4.764, 10.039], [1.073, 3.748, 7.835], [0.381, 2.865, 8.99], [3.674, 9.359, 5.801], [9.108, 4.967, 10.663], [3.021, 3.514, 5.972], [6.042, 9.253, 11.28], [0.8, 4.905, 5.512], [5.527, 3.603, 14.501], [7.98, 1.948, 11.405], [4.358, 1.258, 12.86], [0.868, 6.426, 6.079], [5.018, 7.489, 13.064], [1.425, 3.586, 6.26], [3.498, 0.993, 8.602], [4.831, 1.484, 5.905], [4.603, 10.494, 7.972], [6.884, 0.479, 9.635], [6.742, 6.724, 6.888], [9.913, 8.779, 6.82], [4.023, 2.496, 8.204], [3.275, 0.682, 10.14], [10.289, 2.559, 13.549], [8.453, 5.369, 17.864], [7.658, 5.216, 9.994], [6.857, 8.356, 7.132], [5.437, 5.18, 11.434], [3.096, 6.106, 12.095], [9.859, 3.919, 9.673], [9.604, 8.79, 12.306], [1.055, 6.288, 7.698], [4.665, 5.94, 12.631], [8.711, 7.665, 11.494], [1.317, 7.613, 8.588], [0.526, 9.434, 12.57], [0.813, 2.128, 5.857], [8.33, 1.144, 13.979], [2.126, 0.716, 7.75], [4.469, 10.146, 13.162], [2.832, 1.654, 12.415], [6.137, 9.443, 6.136], [8.275, 8.611, 10.2], [1.599, 7.25, 10.129], [4.802, 8.861, 12.192], [1.029, 10.463, 11.395], [5.84, 3.596, 16.067], [5.452, 5.758, 7.259], [6.561, 1.751, 10.567], [3.242, 7.932, 6.467], [4.287, 6.706, 6.652], [7.635, 7.071, 12.441], [4.372, 2.923, 6.661], [5.309, 5.519, 8.865], [2.038, 1.176, 11.075], [9.708, 6.458, 10.867], [4.381, 1.923, 21.664], [7.768, 5.47, 19.936], [2.575, 3.331, 23.483], [4.325, 4.745, 23.969], [4.349, 5.756, 20.163], [9.508, 2.908, 21.407], [4.324, 9.992, 23.982], [6.079, 5.857, 23.689], [5.998, 8.529, 21.276], [9.574, 3.327, 23.487], [0.824, 4.742, 23.969], [2.611, 8.3, 21.4], [5.571, 1.852, 19.382], [2.574, 0.605, 23.686], [9.681, 8.488, 21.352], [4.324, 8.618, 25.454], [0.994, 0.534, 20.103], [7.821, 3.37, 25.442], [4.252, 0.44, 20.218], [6.015, 4.373, 19.795], [9.576, 2.076, 25.071], [2.574, 8.579, 23.499], [4.321, 3.373, 25.44], [0.826, 9.991, 23.982], [9.611, 4.245, 19.848], [9.312, 6.809, 20.271], [0.802, 1.937, 21.621], [0.831, 5.789, 20.298], [6.37, 6.877, 20.126], [7.827, 4.743, 23.972], [0.824, 6.177, 25.5], [7.865, 9.263, 21.76], [4.325, 0.934, 25.499], [6.072, 3.333, 23.485], [6.072, 8.58, 23.499], [0.85, 4.472, 21.845], [7.824, 4.564, 21.772], [0.825, 0.933, 25.501], [0.828, 3.371, 25.44], [0.764, 9.795, 21.802], [2.575, 7.324, 25.078], [4.292, 4.486, 21.792], [7.83, 6.177, 25.503], [9.574, 0.6, 23.691], [6.077, 0.605, 23.689], [1.128, 0.254, 17.945], [2.532, 4.401, 19.843], [9.853, 1.694, 19.5], [0.824, 7.255, 21.71], [9.576, 5.855, 23.685], [9.573, 8.576, 23.498], [4.325, 6.178, 25.498], [6.077, 3.011, 21.334], [7.823, 9.99, 23.985], [6.075, 2.081, 25.07], [10.124, 9.381, 19.478], [2.583, 3.072, 21.384], [7.766, 1.985, 21.418], [2.617, 9.683, 19.943], [2.576, 2.081, 25.068], [4.309, 9.758, 21.906], [2.574, 5.857, 23.684], [1.582, 1.631, 15.486], [4.362, 7.253, 21.585], [9.676, 3.072, 18.116], [7.825, 0.932, 25.504], [9.576, 7.323, 25.078], [0.825, 8.618, 25.454], [6.077, 7.326, 25.08], [3.98, 5.492, 18.13], [7.82, 8.617, 25.456], [6.029, 0.866, 16.805], [1.54, 8.15, 12.66], [7.022, 3.534, 13.74], [0.603, 5.927, 18.189], [1.055, 5.045, 13.739], [4.811, 4.948, 13.916], [8.848, 8.154, 17.473], [10.486, 1.318, 15.024], [9.665, 10.399, 16.188], [1.128, 3.403, 17.884], [5.647, 9.624, 19.727], [2.541, 6.861, 19.967], [2.591, 4.651, 15.978], [0.436, 10.315, 13.909], [6.194, 3.134, 9.829], [7.622, 2.816, 17.994], [0.844, 8.15, 16.94], [10.436, 9.495, 17.585], [9.697, 6.545, 17.223], [5.925, 2.36, 17.599], [2.82, 4.162, 17.61], [9.08, 4.222, 12.116], [9.798, 6.157, 15.549], [3.954, 2.762, 17.561], [8.444, 2.639, 13.024], [9.63, 2.495, 16.151], [7.505, 8.652, 14.688], [2.617, 1.704, 19.853]]}, "structure_after_r2SCAN": {"cell_angstrom": [10.5, 10.5, 31.0], "elements": "O Si O O O O Si O O O Si O O O Si O O Si O Si O Si O O O Si O Si Si O Si Si O O O O Si O O O O O Si O O O O O Si Si Si Si O O O O O O O O Si O O Si Si Si O O Si O Si O O Hf O Hf Hf Hf Hf O Hf O Hf Hf O O Hf O Hf O Hf O Hf O O Hf O O O Hf O Hf O O O O O O O O O O Hf O O O O O O O O O O O Hf Hf Hf O Hf O O Hf O O O O Hf O Hf O Hf O O O O O O Rb O O W O O O O O O O O O W W W W O O O W O Rb O", "tags": "010100001001101001000101011101000010001111011110110101011011111010010011112211221221121212112222111112212221122121222111122212211112121112222121111111111111111111111111111", "positions_angstrom": [[2.121, 7.28, 5.496], [6.888, 9.35, 9.903], [10.264, 1.556, 8.231], [4.75, 2.232, 14.097], [2.691, 8.242, 7.985], [8.355, 8.876, 7.05], [4.831, 10.38, 6.379], [0.05, 10.174, 6.27], [5.439, 1.552, 11.698], [6.27, 8.581, 8.618], [0.687, 0.964, 7.007], [3.616, 8.547, 11.16], [1.326, 2.376, 10.241], [10.127, 7.461, 5.867], [2.433, 7.504, 11.487], [0.096, 8.623, 8.282], [5.405, 4.219, 6.645], [6.119, 4.76, 10.04], [1.073, 3.748, 7.835], [0.381, 2.865, 8.99], [3.674, 9.359, 5.801], [9.099, 4.967, 10.652], [3.021, 3.514, 5.972], [6.057, 9.248, 11.282], [0.8, 4.905, 5.512], [5.514, 3.61, 14.515], [7.98, 1.96, 11.408], [4.368, 1.256, 12.868], [0.868, 6.426, 6.079], [5.03, 7.482, 13.051], [1.425, 3.586, 6.26], [3.498, 0.993, 8.602], [4.831, 1.484, 5.905], [4.603, 10.494, 7.972], [6.878, 0.484, 9.635], [6.742, 6.724, 6.888], [9.913, 8.779, 6.82], [4.023, 2.496, 8.204], [3.272, 0.68, 10.137], [10.256, 2.564, 13.566], [8.379, 5.404, 17.898], [7.649, 5.212, 9.984], [6.857, 8.356, 7.132], [5.416, 5.172, 11.43], [3.083, 6.124, 12.099], [9.844, 3.908, 9.668], [9.617, 8.786, 12.272], [1.055, 6.288, 7.698], [4.651, 5.935, 12.628], [8.729, 7.664, 11.453], [1.317, 7.613, 8.588], [0.517, 9.458, 12.573], [0.813, 2.128, 5.857], [8.271, 1.167, 13.977], [2.126, 0.716, 7.75], [4.486, 10.144, 13.165], [2.846, 1.658, 12.417], [6.137, 9.443, 6.136], [8.288, 8.626, 10.174], [1.599, 7.278, 10.136], [4.816, 8.861, 12.193], [1.026, 10.487, 11.404], [5.79, 3.628, 16.088], [5.452, 5.758, 7.259], [6.562, 1.755, 10.574], [3.242, 7.932, 6.467], [4.287, 6.706, 6.652], [7.651, 7.061, 12.39], [4.372, 2.923, 6.661], [5.309, 5.519, 8.865], [2.047, 1.189, 11.077], [9.716, 6.456, 10.823], [4.322, 1.921, 21.696], [7.699, 5.467, 19.965], [2.503, 3.312, 23.525], [4.254, 4.727, 24.011], [4.293, 5.772, 20.215], [9.434, 2.913, 21.446], [4.253, 9.974, 24.024], [6.008, 5.839, 23.731], [5.93, 8.535, 21.315], [9.502, 3.309, 23.529], [0.753, 4.724, 24.011], [2.534, 8.302, 21.443], [5.511, 1.851, 19.403], [2.503, 0.587, 23.728], [9.604, 8.49, 21.396], [4.252, 8.6, 25.496], [0.921, 0.538, 20.152], [7.75, 3.351, 25.484], [4.183, 0.437, 20.248], [5.951, 4.366, 19.81], [9.504, 2.058, 25.113], [2.503, 8.561, 23.541], [4.25, 3.355, 25.482], [0.754, 9.972, 24.024], [9.544, 4.253, 19.881], [9.222, 6.815, 20.323], [0.728, 1.934, 21.662], [0.751, 5.787, 20.345], [6.306, 6.867, 20.198], [7.755, 4.724, 24.014], [0.753, 6.159, 25.542], [7.791, 9.266, 21.814], [4.254, 0.916, 25.541], [6.001, 3.314, 23.527], [6.001, 8.562, 23.541], [0.773, 4.465, 21.884], [7.76, 4.553, 21.803], [0.754, 0.914, 25.543], [0.756, 3.353, 25.482], [0.69, 9.79, 21.842], [2.504, 7.306, 25.12], [4.226, 4.484, 21.826], [7.759, 6.158, 25.545], [9.503, 0.581, 23.733], [6.006, 0.587, 23.731], [1.049, 0.261, 17.994], [2.45, 4.397, 19.878], [9.794, 1.711, 19.525], [0.743, 7.256, 21.746], [9.505, 5.837, 23.727], [9.502, 8.558, 23.54], [4.254, 6.16, 25.54], [6.011, 3.012, 21.368], [7.752, 9.972, 24.026], [6.004, 2.062, 25.112], [10.027, 9.402, 19.525], [2.515, 3.071, 21.42], [7.697, 1.984, 21.455], [2.543, 9.684, 19.985], [2.504, 2.063, 25.11], [4.24, 9.764, 21.941], [2.502, 5.839, 23.726], [1.535, 1.611, 15.527], [4.292, 7.264, 21.627], [9.63, 3.086, 18.147], [7.754, 0.913, 25.546], [9.505, 7.305, 25.12], [0.754, 8.6, 25.496], [6.005, 7.308, 25.122], [3.91, 5.516, 18.19], [7.749, 8.599, 25.498], [5.955, 0.906, 16.824], [1.553, 8.189, 12.67], [7.006, 3.57, 13.754], [0.524, 5.945, 18.232], [1.001, 5.114, 13.768], [4.774, 4.936, 13.91], [8.762, 8.184, 17.512], [10.438, 1.328, 15.055], [9.601, 10.427, 16.212], [1.077, 3.402, 17.919], [5.568, 9.611, 19.758], [2.47, 6.853, 20.031], [2.533, 4.684, 16.026], [0.378, 10.329, 13.914], [6.183, 3.133, 9.835], [7.576, 2.824, 18.016], [0.755, 8.175, 16.999], [10.34, 9.523, 17.634], [9.626, 6.58, 17.263], [5.869, 2.39, 17.633], [2.76, 4.185, 17.656], [9.07, 4.24, 12.115], [9.733, 6.198, 15.588], [3.894, 2.784, 17.591], [8.422, 2.66, 13.033], [9.598, 2.529, 16.161], [7.57, 8.696, 14.615], [2.544, 1.706, 19.899]]}, "run_times": ["melt and quench of 2 cells with the learned potential PET-MAD, 64 runs (171 atoms): 2,789 to 5,677 s each on 4 vCPUs (AMD EPYC, Intel Xeon).", "r²SCAN relaxation, 128 runs (171 atoms): 146 to 1,477 s each on 16 vCPUs (AMD EPYC, Intel Xeon).", "HSE06 single point, 4 runs (171 atoms): 483 to 1,180 s each on 16 vCPUs (AMD EPYC, Intel Xeon)."]}